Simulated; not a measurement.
{"formula": "BaFe2Se3", "space_group": "Pmc2_1", "property": "a calculation that gave no result", "of": {"calculation": "magnetocrystalline anisotropy", "settings": {"functional": "r2SCAN", "self-consistent": false}}, "method": {"name": "magnetocrystalline anisotropy, for the crystal as relaxed in r²SCAN+rVV10", "program": "dft"}, "notes": ["The remaining notes are on the crystal's structure and ground state.", "Without a U, the gap in r²SCAN+rVV10 of a compound with moments on an open d shell can be several times too narrow.", "r²SCAN+rVV10 can choose the wrong magnetic order, or give one to a crystal that really has none."], "structure": {"cell": {"a": 5.374, "b": 9.146, "c": 12.08}, "sites": [["Ba", "2a", 0, 0.2239, 0], ["Ba", "2b", 0.5, 0.2711, 0.3681], ["Fe", "4c", 0.2638, 0.1114, 0.6797], ["Fe", "4c", 0.2647, 0.3971, 0.6956], ["Se", "2a", 0, 0.0608, 0.2775], ["Se", "2a", 0, 0.2676, 0.5656], ["Se", "2a", 0, 0.4838, 0.3292], ["Se", "2b", 0.5, 0.0115, 0.0403], ["Se", "2b", 0.5, 0.2396, 0.8267], ["Se", "2b", 0.5, 0.4248, 0.093]], "relaxed_in": "r²SCAN+rVV10", "starting_structure": "a measured one from the Crystallography Open Database"}, "ground_state": {"method": "r²SCAN+rVV10", "program": "dft", "energy_above_hull_meV_per_atom": 0, "magnetic_order": "antiferromagnetic"}, "notes_on_the_results": {"notes": ["The anisotropy is not settled, since the spins' response to spin–orbit coupling comes out unstable. An unstable response may be the method's fault, or the calculated collinear order may be no minimum.", "The remaining notes are on the crystal's structure and ground state.", "The crystal's relaxation began in space group Pnma with 24 atoms in the primitive cell, and didn't keep that symmetry."]}, "run_times": {"this_calculation": ["r²SCAN single point with force-theorem magnetic anisotropy, stopped by an error, 3 runs (48 atoms, 16 k-points, spin-polarised): 15 to 27 min each on 16 vCPUs (AMD EPYC), summing to 57 min."]}}